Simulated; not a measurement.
{"formula": "Bi2FeO(SeO3)2Cl3", "space_group": "P2_1/m", "property": "orbital make-up of the electronic states", "method": {"name": "r²SCAN+U+rVV10 (U = 2.5 eV on Fe), with Löwdin's projections of the states", "program": "our DFT code", "known_error": "In our tests on eleven compounds of Cr to Ni, VASP's U, which acts on other orbitals than our DFT code's, gave the d states 1 to 9 points more of the valence edge, in one made the lowest empty state another band's, and moved the d states' centre up by up to 0.4 eV and the anion's p down by up to 0.6 in the five where those were compared, while another choice of orbitals often changes a share by 10 to 60% of itself."}, "notes": ["Our DFT code projects the states on free atoms' orbitals, made orthogonal by Löwdin's method, and our own script averages over energy, so counts and shares are approximate.", "A shell's centre is the mean energy of the middle 80% of its filled states, over all its element's atoms, and its marks are the means around their 10% and 90% points. Its count includes its share of the bonds, so a formally empty shell has one too.", "What a shell has below the lowest energy that is counted, as in the 2s bands of N, O and F, is left out, so its count can be short.", "Energies are from the valence-band top, and states are counted down to −12 eV, or −17 for Bi 6s. A shell may have gaps between its marks, so its centre is a mean and needn't be a level. Weight in a distant band can pull a mark far out, and the centre too.", "The U lowers the filled states of the shell that it acts on and raises the empty ones, so these figures depend on its size.", "The shares of the highest filled and the lowest empty state are means over any states that are degenerate with them. Those within 0.3 eV can differ, since a flatter band nearby can outweigh that state.", "The rest of the states lies in shells that aren't named, such as most elements' outer s, or in no orbital, as between the atoms. Most metals' empty p shells aren't projected on, so their neighbours' counts and shares take in part of that weight.", "These states are calculated without spin–orbit coupling, which would split Bi 6p and Se 4p.", "The remaining notes are on the crystal's structure and ground state.", "In our tests on oxides, the gap in r²SCAN with a U missed measured ones by 0.5 eV on average, and was about as often too wide as too narrow.", "r²SCAN+U+rVV10 can choose the wrong magnetic order, or give one to a crystal that really has none."], "structure": {"cell": {"a": 8.518, "b": 7.123, "c": 8.599, "beta": 107.11}, "sites": [["Bi", "2e", 0.2176, 0.25, 0.7717], ["Bi", "2e", 0.3083, 0.25, 0.2605], ["Fe", "2a", 0, 0, 0], ["Se", "2e", 0.7584, 0.25, 0.6781], ["Se", "2e", 0.8935, 0.25, 0.2889], ["Cl", "2e", 0.48, 0.25, 0.0275], ["Cl", "4f", 0.3824, 0.0142, 0.6182], ["O", "2e", 0.099, 0.25, 0.3759], ["O", "2e", 0.1059, 0.25, 0.0187], ["O", "2e", 0.934, 0.25, 0.6288], ["O", "4f", 0.1294, 0.5616, 0.8436], ["O", "4f", 0.2068, 0.562, 0.185]], "relaxed_in": "r²SCAN+U+rVV10 (U = 2.5 eV on Fe)", "starting_structure": "a measured one from the Crystallography Open Database"}, "values": {"filled_shells": {"Bi 6s": {"electrons_per_atom": 1.9, "centre_eV": -8.63, "lower_mark_eV": -11.5, "upper_mark_eV": -1.5}, "Bi 6p": {"electrons_per_atom": 1.3, "centre_eV": -3.78, "lower_mark_eV": -6.4, "upper_mark_eV": -1.8}, "Fe 3d": {"electrons_per_atom": 5.6, "centre_eV": -6.03, "lower_mark_eV": -7.4, "upper_mark_eV": -2.1}, "Se 4p": {"electrons_per_atom": 2.1, "centre_eV": -5.11, "lower_mark_eV": -7.3, "upper_mark_eV": -1.6}, "Cl 3p": {"electrons_per_atom": 5.5, "centre_eV": -1.67, "lower_mark_eV": -3.6, "upper_mark_eV": -0.6}, "O 2p": {"electrons_per_atom": 4.9, "centre_eV": -3.21, "lower_mark_eV": -7.1, "upper_mark_eV": -1.1}}, "shares_within_0.3_eV_of_the_valence_band_top_percent": {"O 2p": 39, "Cl 3p": 34, "Bi 6s": 6, "Se 4p": 6, "Fe 3d": 5, "Bi 6p": 1, "the rest": 8}, "shares_within_0.3_eV_of_the_conduction_band_bottom_percent": {"Fe 3d": 88, "O 2p": 6, "Bi 6p": 3, "Se 4p": 1, "Cl 3p": 1, "the rest": 1}, "shares_of_the_highest_filled_state_percent": {"O 2p": 48, "Cl 3p": 25, "Se 4p": 8, "Fe 3d": 5, "Bi 6s": 4, "Bi 6p": 1, "the rest": 10}, "shares_of_the_lowest_empty_state_percent": {"Fe 3d": 88, "Bi 6p": 4, "O 2p": 4, "Se 4p": 1, "Cl 3p": 1, "the rest": 1}}, "ground_state": {"method": "r²SCAN+U+rVV10", "program": "our DFT code", "energy_above_hull_meV_per_atom": 0, "magnetic_order": "antiferromagnetic"}, "run_times": {"this_property": ["Our DFT code, r²SCAN+U+rVV10 single point with density of states (30 atoms, 36 k-points, 392-point k-mesh for the density of states, spin-polarised): 4.1 min on 16 vCPUs (AMD EPYC)."]}}